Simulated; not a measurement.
{"formula": "FeSe2", "space_group": "Pa-3", "property": "band gap under pressure", "method": {"name": "r²SCAN, from cells of slightly less and more volume with the shape and atoms relaxed, at 0 K", "program": "dft", "known_error": "In our tests of r²SCAN on nine mostly stiff crystals without moments, the gap's dE/d ln V was on average 1.0 eV from the measured one and its dE/dP 7 meV per GPa, though a soft crystal's error per GPa can be many times that."}, "notes": ["The remaining notes are on the crystal's structure and ground state.", "A real form can lie above another if it is made at high pressure or temperature. DFT can also misrank two forms, as r²SCAN puts rutile above anatase, and hcp Co above bcc."], "caution": "The crystal's structure or ground state is in some doubt; see the notes after the results.", "structure": {"cell": {"a": 5.771}, "sites": [["Fe", "4a", 0, 0, 0], ["Se", "8c", 0.3775, 0.3775, 0.3775]], "relaxed_in": "r²SCAN", "starting_structure": "a calculated one from the Materials Project"}, "values": {"gap_slope_with_pressure_meV_per_GPa": -19.2, "gap_slope_with_log_volume_eV": 2.38, "least_direct_gap_slope_with_log_volume_eV": 2.23, "hydrostatic_bulk_modulus_GPa": 124}, "measured": ["Measured on FeSe2 (marcasite-type orthorhombic, Pnnm): bulk modulus 121.6 GPa (single crystal, 300 K, single-crystal X-ray microdiffraction in diamond anvil cell).", "Measured on FeSe2 (marcasite type (ferroselite), Pnnm): bulk modulus 114.1 GPa (single crystal, 298 K, third-order Birch-Murnaghan fit, pressure derivative fixed at 4.6, X-ray diffraction under pressure).", "Measured on FeSe2 (marcasite type (ferroselite), Pnnm): bulk modulus 121.6 GPa (single crystal, 298 K, second-order Birch-Murnaghan fit to 46 GPa, X-ray diffraction under pressure)."], "ground_state": {"method": "r²SCAN", "program": "dft", "energy_above_hull_meV_per_atom": 52, "band_gap_eV": 0.46, "magnetic_order": "none"}, "notes_on_the_results": {"notes": ["With 2% less and more volume (steps of 0.02 in ln V), and the shape and atoms relaxed, the pressure changes by +2.60 and −2.36 GPa, which is a bulk modulus of 124 GPa.", "The r²SCAN gap changes by −47 meV when squeezed and by +48 meV when stretched, so dE/d ln V is 2.38 eV and dE/dP is −19.2 meV per GPa.", "The least direct gap changes by −44 meV when squeezed and by +45 meV when stretched, so its dE/d ln V is 2.23 eV and its dE/dP is −18.0 meV per GPa.", "The remaining notes are on the crystal's structure and ground state.", "Another structure of this formula, a measured one (COD 9017436) in space group Pnnm, lies 31 meV per atom below the crystal.", "In r²SCAN, a gap as narrow as this crystal's is often half the real one, or less."]}, "run_times": {"this_property": ["r²SCAN relaxation in a fixed cell, 3 runs (12 atoms, 250 k-points): from 7 s to 10 s (both of those: 2 steps) on 16 vCPUs (AMD EPYC), summing to 25 s.", "r²SCAN single point with band energies, 3 runs (12 atoms, bands at 32 k-points): from 10 s (108 k-points) to 11 s (128 k-points) on 4 vCPUs (AMD EPYC), summing to 32 s.", "Together these used 8.8 vCPU-minutes."]}}